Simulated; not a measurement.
{"formula": "Mn3Ga2Al2", "space_group": "C2/m", "property": "relaxed structure and formation energy", "method": {"name": "r²SCAN", "program": "dft", "known_error": "On magnetic metals in our tests, it missed measured formation enthalpies by 0.08 eV per atom and volumes by 2% on average. Its competing phases and elements may have used one too. Put on one zero, their energies agreed within 0.13 meV per atom in nine of ten, but about one magnetic run in fifty ended in another state."}, "notes": ["A learned potential took the relaxation's first steps, and DFT finished it. No distortion of lower symmetry was looked for, except any that an order of spins or orbitals brings, so the crystal may be unstable against one.", "The hull is built from a list of measured and predicted phases of these elements, in the same method. Most of those were relaxed by a learned potential and then loosely by DFT, which in a few left the potential's cell as it was.", "In our tests the cohesive energies of 22 transition metals missed by 0.4 eV per atom on average, and a compound carries its elements' errors in proportion.", "The states at the Fermi level are averaged over about 0.1 eV.", "A label such as Mn1 counts that element's sites, in the structure's order.", "Our list of phases has no other structure of this formula, so none was compared.", "r²SCAN can give a metal moments that are too large, or that the real one lacks, and can choose the wrong order.", "r²SCAN's large moments on Mn made several metals' volumes over 5% too large in our tests."], "values": {"formation_energy_eV_per_atom": -0.228, "energy_above_hull_meV_per_atom": 37, "cohesive_energy_eV_per_atom": 3.45, "band_gap_eV": 0.0, "states_at_fermi_level_per_eV_per_atom": 0.38, "unenhanced_sommerfeld_coefficient_mJ_per_K2_per_mol_of_atoms": 0.9, "density_g_per_cm3": 6.01, "volume_Å3_per_atom": 14.13, "magnetic_order": "antiferromagnetic", "kind_of_order_is_decided_in_this_method": true, "net_moment_μB_per_formula_unit": 0.0, "dimensions_of_bonding": 3, "is_polar": false, "nearest_neighbours_Å": {"Mn–Ga": 2.62, "Mn–Al": 2.64}, "neighbours": {"Mn1": "6 Ga (4 at 2.62 and 2 at 2.74 Å), 2 Al at 2.71 Å and 4 Mn at 2.79 Å [cuboctahedron]", "Mn2": "5 Al (2 at 2.64, 1 at 2.71 and 2 at 2.76 Å), 4 Ga (2 at 2.64, 1 at 2.70 and 1 at 2.75 Å) and 3 Mn (1 at 2.78 and 2 at 2.79 Å) [cuboctahedron]", "Ga": "7 Mn at 2.62 to 2.75 Å, 2 Ga at 2.76 Å and 3 Al (2 at 2.77 and 1 at 2.82 Å) [cuboctahedron]", "Al": "6 Mn (2 at 2.64, 2 at 2.71 and 2 at 2.76 Å), 3 Al (1 at 2.65 and 2 at 2.73 Å) and 3 Ga (2 at 2.77 and 1 at 2.82 Å) [cuboctahedron]"}, "lowest_mixture_of_other_formulas": [{"formula": "Mn4GaAl3", "space_group": "Pmmm", "share_of_atoms": 0.762, "formation_energy_eV_per_atom": -0.304, "structure_is_from": "Alexandria"}, {"formula": "MnGa4", "space_group": "Im-3m", "share_of_atoms": 0.238, "formation_energy_eV_per_atom": -0.14, "structure_is_from": "the Materials Project"}], "energy_above_that_mixture_meV_per_atom": 37}, "structure": {"cell": {"a": 8.371, "b": 3.798, "c": 6.344, "beta": 101.2}, "sites": [["Mn", "2a", 0, 0, 0], ["Mn", "4i", 0.4227, 0, 0.2854], ["Ga", "4i", 0.2897, 0, 0.8614], ["Al", "4i", 0.1366, 0, 0.4236]], "relaxed_in": "r²SCAN", "before_relaxation": {"source": "a calculated one from the Alexandria database", "space_group": "C2/m", "cell": {"a": 8.371, "b": 3.708, "c": 6.294, "beta": 101.22}, "sites": [["Mn", "2a", 0, 0, 0], ["Mn", "4i", 0.4238, 0, 0.288], ["Ga", "4i", 0.2893, 0, 0.861], ["Al", "4i", 0.1351, 0, 0.4228]]}}, "notes_on_the_results": {"notes": ["The formation energy is relative to antiferromagnetic δ-Mn (lower in r²SCAN than its usual form), α-Ga and fcc Al."]}, "run_times": {"relaxation_and_ground_state": ["The learned potential PET-OMat, first guess at the structure, which DFT may not use (7 atoms): 8 s on 4 vCPUs (Intel Xeon).", "r²SCAN single point, 12 runs: from 4 s (7 atoms, 98 k-points, spin-polarised) to 58 s (14 atoms, 288 k-points, spin-polarised, light settings) on 4 vCPUs, summing to 5.9 min.", "r²SCAN single point, 7 runs (spin-polarised, light settings): from 6 s (14 atoms, 288 k-points) to 19 s (7 atoms, 480 k-points) on 16 vCPUs, summing to 66 s.", "r²SCAN relaxation, 3 runs (spin-polarised): from 18 s (7 atoms, 400 k-points, 7 steps) to 26 s (14 atoms, 216 k-points, 6 steps) on 16 vCPUs (AMD EPYC), summing to 64 s.", "r²SCAN relaxation, 2 runs (14 atoms, 200 k-points, spin-polarised): 34 s (6 steps) and 35 s (7 steps) on 4 vCPUs (AMD EPYC 9R45).", "r²SCAN single point with band energies (14 atoms, 432 k-points, bands at 317 k-points, spin-polarised): 4 s on one H100 GPU.", "Together these used 63 vCPU-minutes and 4 s of an H100."]}}